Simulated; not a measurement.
{"formula": "Sc4NiPt2Ag", "space_group": "R-3m", "property": "Bader charges", "method": {"name": "r²SCAN, with Bader's analysis of the density", "program": "our DFT code", "known_error": "In our tests on over 100 crystals, our DFT code's and VASP's mean charges of an element differed by 0.01 e in the median, and by about 0.3 e at most, in perchlorates, where our DFT code's match a calculation with all the electrons."}, "notes": ["A Bader charge is not an oxidation state: in a salt it's usually smaller, and in an alloy it also counts how the atoms share the space.", "Our own script averages the atoms' charges, and gives any maximum of the density on a bond between two like atoms of a non-metal or metalloid to those atoms.", "Electrons between the atoms, as in an electride, count as an atom's unless the density has a maximum there.", "The values leave out spin–orbit coupling."], "structure": {"cell": {"a": 4.639, "c": 22.763}, "sites": [["Sc", "6c", 0, 0, 0.1202], ["Sc", "6c", 0, 0, 0.3712], ["Ni", "3a", 0, 0, 0], ["Pt", "6c", 0, 0, 0.2502], ["Ag", "3b", 0, 0, 0.5]], "relaxed_in": "r²SCAN", "starting_structure": "a calculated one from the Alexandria database"}, "values": {"mean_charges_e": {"Sc": 1.61, "Ni": -1.16, "Pt": -2.16, "Ag": -0.97}, "mean_basin_volumes_Å3": {"Sc": 10.7, "Ni": 19.6, "Pt": 28.4, "Ag": 22.3}}, "ground_state": {"method": "r²SCAN", "program": "our DFT code", "energy_above_hull_meV_per_atom": 8, "magnetic_order": "none"}, "run_times": {"this_property": ["Our DFT code, r²SCAN single point with Bader charges (8 atoms, 784 k-points): 28 s on 4 vCPUs (AMD EPYC)."]}}